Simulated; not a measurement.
{"formula": "Mg5ZnO6", "space_group": "C2/m", "property": "point defect", "of": {"defect": "Cl on O's site", "site": ["O", "8j", 0.2472, 0.1687, 0.2479]}, "method": {"name": "HSE06 supercell at one k-point, with the atoms held where r²SCAN left them after a search in PBEsol, and corrected for its size", "program": "VASP 6.6.1, with our DFT code for the band gap and the permittivities, and pydefect 0.10.1 for the correction"}, "notes": ["Charges from +1 to −1 were calculated, in a supercell of 96 atoms whose images lie 10.3 Å apart. There, at one mean-value k-point, away from Γ, VASP relaxed eleven defect structures with PBEsol, and then, with r²SCAN, the best at each charge that the defect held. A relaxation stops, often at its first step in the second functional, once it is predicted to gain under 4 meV more in the first or 8 meV in the second, and that gain is counted. One that runs out of steps may have up to 50 meV left. The size correction (after Kumagai and Oba) uses a static permittivity of 11.3 to 11.4 by axis. Of two sites it is on the one that is lowest at a charge of +1, by 0.13 eV in PBEsol. Its other charges were started only there, and on another site its levels may differ.", "Only the nearest neighbours are listed, so longer bonds may be left out.", "The remaining notes are on the crystal's structure and ground state.", "The gap in r²SCAN is typically 20 to 30% too narrow, by our tests."], "caution": "Some of these results are doubtful; see the notes after them.", "values": {"host_band_gap_eV": 5.5, "stable_charges": [1, 0], "transition_levels": [{"charges": "+1/0", "above_valence_band_eV": 5.46, "below_conduction_band_eV": 0.04, "kind": "shallow donor"}]}, "structure": {"cell": {"a": 5.164, "b": 8.94, "c": 5.163, "beta": 109.51}, "sites": [["Mg", "2a", 0, 0, 0], ["Mg", "4g", 0, 0.3346, 0], ["Mg", "4h", 0, 0.1669, 0.5], ["Zn", "2d", 0, 0.5, 0.5], ["O", "4i", 0.2467, 0, 0.7535], ["O", "8j", 0.2472, 0.1687, 0.2479]], "relaxed_in": "r²SCAN", "starting_structure": "a calculated one from the Alexandria database"}, "ground_state": {"method": "r²SCAN", "program": "our DFT code", "energy_above_hull_meV_per_atom": 15, "magnetic_order": "none"}, "notes_on_the_results": {"notes": ["VASP then ran HSE06 on three of the defect's structures and on the perfect cell, with the atoms held. Those are the states that were stable in r²SCAN or might become so, and the hybrid hasn't tested any other charge. The valence-band top is the perfect cell's highest level, moved by r²SCAN's step from its k-point to the true top, and the gap of 5.5 eV is HSE06's by our DFT code.", "As the Fermi level rises through the gap, the defect's charge goes from +1 to 0. (+1/0) is shallow: no deeper state of its electron was found, and a hydrogen-like model with a calculated band mass of 0.35 free-electron masses binds it by roughly 0.037 eV. No negative state was found to be stable in the gap.", "Counting from the valence-band top, the study from r²SCAN's energies, in the same gap, has (+1/0) shallow, about 0.037 eV from the conduction-band bottom by a hydrogen-like model.", "At a charge of +1, it has 5 Mg at 2.33 Å and 1 Zn at 2.32 Å, where O had 5 Mg at 2.10 Å and 1 Zn at 2.13 Å.", "At a charge of −1 the extra electrons spread widely from each of the search's usual starting structures that settled in PBEsol, whose conduction band lies too low. So four distorted starting structures were relaxed again at a k-point where that band lies 1.03 eV higher. None gave a settled structure with those electrons localised in the gap. A DX centre isn't ruled out.", "These further numbers aren't settled. Another state at a charge of 0 isn't counted, since some of the charge is in a band. If it is counted, then by HSE06's own states, at +1 and 0, (+1/0) lies 0.35 eV inside the conduction band. The energy of so spread an electron depends on the cell. At its one k-point, the perfect crystal's lowest empty level lies 0.64 eV above the conduction-band bottom, and the electron gains up to 0.15 eV by exchange with itself.", "A shallow level's depth isn't the hybrid's own, since the model takes its mass and permittivity from the study in r²SCAN. HSE06 often makes so wide a gap too narrow, by a few tenths of an eV or, in the widest, by over 2 eV, so levels may lie further from one edge or both than is given, and one just inside the true gap may be missed."], "on_the_method": {"known_error": "Twenty donors' levels were 0.13 eV from measured ones on average, but the eight deeper than 0.1 eV were 0.3 off and the worst 1.2."}}, "run_times": {"this_property": ["Our DFT code, r²SCAN single point (12 atoms, 84 k-points): 6 s on 4 vCPUs (AMD EPYC).", "Our DFT code, HSE06 single point with band energies (12 atoms, 60 k-points, bands at 2 k-points): 35 s on 16 vCPUs (AMD EPYC).", "Our DFT code, r²SCAN single point with band energies (12 atoms, 192 k-points, bands at 4 k-points): 11 s on 4 vCPUs (AMD EPYC).", "Our DFT code, r²SCAN DFPT Γ-point phonons, permittivity and Born charges with their ground state (12 atoms, 84 k-points, further k-points of its own for the field's response): 22 s on 16 vCPUs (AMD EPYC).", "pydefect, finite-size charge corrections, 14 runs: 2 to 3 s each on 4 vCPUs, summing to 30 s.", "Its runs, timed or not, include those on the perfect crystal, and the semilocal search for the defect's structures."]}}